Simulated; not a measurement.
{"material": "amorphous Zn₆₅Sn₃₅ oxide", "nominal_atomic_percent": {"O": 57.45, "Sn": 14.89, "Zn": 27.66}, "how_its_cells_were_made": "The learned potential PET-MAD-S 1.6 cooled 6 melts of about 101 atoms (starting temperature 3300 to 3800 K) at 72 to 230 K/ps, with its pressure corrected to DFT's, to 45% of their starting temperature, and then to 300 K in a few ps. VASP, in r²SCAN+rVV10 without spin, then relaxed each glass's atoms and volume at 0 K. Springs kept the hot anions from pairing. So fast a quench leaves more disorder than a real glass has, and the composition may really crystallise or unmix.", "cell": "Number 6 of 6. One cell's values scatter about the glass's.", "atoms_in_the_cell": {"O": 58, "Sn": 15, "Zn": 28}, "structure": {"method": "A learned potential's quench, last relaxed in r²SCAN+rVV10 by our DFT code.", "cubic_cell_side_angstrom": 10.693, "positions_angstrom": {"O": [[9.24, 3.58, 6.58], [10.28, 2.22, 9.19], [2.67, 5.95, 0.09], [0.21, 6.95, 6.12], [8.79, 10.69, 3.97], [0.61, 2.24, 4.39], [2.64, 3.84, 2.0], [6.04, 8.8, 3.84], [3.54, 2.45, 6.77], [4.14, 8.35, 10.45], [5.74, 0.02, 5.81], [0.41, 9.58, 5.61], [8.26, 6.12, 6.01], [0.7, 4.93, 3.9], [0.31, 5.07, 9.63], [5.77, 2.19, 8.16], [1.37, 0.26, 2.79], [0.91, 4.46, 6.71], [7.99, 1.26, 6.86], [2.95, 6.71, 5.33], [8.2, 8.91, 6.08], [5.88, 4.7, 7.05], [3.51, 5.23, 7.93], [3.23, 9.41, 5.22], [7.07, 10.18, 0.97], [1.56, 8.6, 0.47], [5.06, 1.49, 0.46], [3.85, 4.37, 4.57], [6.03, 7.04, 9.22], [6.2, 0.76, 3.29], [8.91, 4.53, 3.87], [8.51, 5.13, 0.67], [8.83, 7.27, 8.45], [8.56, 7.79, 3.28], [9.97, 0.08, 0.4], [6.23, 6.02, 4.11], [1.0, 1.23, 7.19], [5.05, 4.54, 10.12], [6.13, 9.95, 8.96], [2.31, 0.26, 10.28], [5.85, 7.4, 6.48], [8.61, 2.09, 2.17], [9.51, 7.78, 0.54], [1.56, 7.39, 2.98], [7.55, 2.27, 10.44], [3.99, 9.59, 2.17], [6.61, 2.83, 5.14], [3.37, 10.13, 7.81], [6.49, 7.31, 1.17], [2.63, 3.03, 9.61], [3.67, 1.37, 4.0], [0.61, 8.87, 8.57], [3.93, 6.24, 2.33], [9.1, 10.01, 8.25], [7.88, 4.53, 8.66], [3.02, 7.57, 8.15], [6.12, 3.65, 2.07], [0.28, 3.07, 1.19]], "Sn": [[7.18, 6.28, 7.75], [2.42, 9.11, 9.35], [4.23, 3.5, 8.41], [9.96, 8.49, 7.06], [4.1, 6.39, 9.48], [7.37, 0.91, 4.93], [2.54, 5.54, 3.63], [7.33, 3.25, 7.09], [10.04, 5.14, 5.44], [6.17, 8.71, 10.55], [9.49, 1.99, 0.34], [6.68, 1.75, 1.63], [1.63, 4.25, 0.2], [7.32, 7.56, 4.89], [4.57, 10.27, 3.97]], "Zn": [[3.72, 0.3, 0.94], [4.12, 8.37, 6.65], [6.27, 1.02, 9.65], [7.06, 4.32, 3.64], [3.04, 7.91, 1.58], [5.45, 7.27, 2.77], [1.58, 2.76, 6.03], [1.97, 10.45, 6.41], [8.25, 6.6, 1.8], [7.29, 9.93, 7.45], [7.91, 9.53, 2.59], [1.54, 1.54, 9.03], [4.58, 0.78, 7.18], [4.84, 5.7, 5.61], [9.81, 1.02, 7.63], [1.97, 6.1, 6.99], [0.01, 0.33, 4.17], [4.58, 2.7, 4.98], [7.02, 4.35, 10.51], [10.2, 3.35, 3.06], [9.48, 6.17, 10.01], [9.76, 9.23, 9.93], [4.47, 4.44, 1.48], [2.1, 2.07, 3.04], [1.0, 10.39, 1.1], [10.32, 3.97, 8.22], [0.25, 7.67, 1.7], [1.57, 8.18, 4.78]]}}, "density": {"method": "The volume that VASP's r²SCAN+rVV10 gave after the learned potential's quench.", "known_error": "It was 4% from the measured density (root mean square) in 45 oxide glasses and dense films.", "g_per_cm3": 6.16}, "thermal_conductivity": {"method": "Calculated by the harmonic theory of Allen and Feldman, in r²SCAN+rVV10 without spin, by our plane-wave PAW DFT code. That relaxed the cell's atoms again at its volume, to 0.003 eV/Å, and found its force constants by perturbation theory, at 500 eV and Γ. They were interpolated to 4×4×4 wavevectors, with the long-ranged forces of the Born charges. A mode's diffusivity sums its couplings to the others by the heat flux, and we gave that sum's delta function a Gaussian's standard deviation of 0.97 meV, which is four spacings of the lower half of the modes. The modes have Bose–Einstein statistics, and the structure is frozen at every temperature. Anharmonicity, the long free paths of sound waves, any electrons' heat and a film's interfaces are left out.", "known_error": "It usually reads low, and it failed its check on films. For about 55 bulk oxide glasses at room temperature, it gave a median 0.8 of the measured value, and 0.65 to 1.1 for eight in ten. About a quarter of those were measured as diffusivities, which we multiplied by our own heat capacities. For 19 oxide and nitride films the median was 0.8 too, but that range was 0.5 to 1.6, and it predicted the changes between one laboratory's films no better than assuming none. In–Zn and In–Ga–Zn oxides read 0.45 to 0.75, and no oxide of Hf or Zr could be checked. Other temperatures are nearly unchecked, and the cold values can be much lower still, as Si₃N₄'s was at 100 K.", "cautions": ["Some of these results are doubtful; see the notes after them."], "at_300_k_w_per_m_k": 0.847, "along_x_y_and_z_at_300_k_w_per_m_k": [0.878, 0.822, 0.842], "by_temperature_w_per_m_k": {"100 K": 0.488, "150 K": 0.634, "200 K": 0.733, "250 K": 0.801, "300 K": 0.847, "400 K": 0.903, "500 K": 0.933, "600 K": 0.951}, "notes_on_the_results": {"cautions": ["In this cell, the Bragg reflections are near or over our limit for a glass, so there may be some crystalline order."]}}, "dielectric_response": {"method": "Perturbation theory in r²SCAN+rVV10 by our DFT code, on a shifted 2×2×2 mesh, with the ions' part from the harmonic modes at Γ. One soft mode can dominate that part in a cell.", "known_error": "These weren't themselves checked against measurements. In 356 oxide cells both constants were a median 2% above those of a method in VASP, whose static constant erred by about 25% against measured oxides. That one was 1.6 to 1.8 times too high for five of nine films with much La or Zr, and only 0.4 to 0.6 of the four highest measured constants, those of Nb₂O₅, SrTa₂O₆, LaLuO₃ and a bismuth borate.", "electronic_dielectric_constant": 4.4, "static_dielectric_constant": 16.8, "mean_born_charges_e": {"O": -2.07, "Sn": 3.98, "Zn": 2.16}}, "notes_on_the_results": {"remarks": ["1 of the 6 melts showed Bragg peaks at first, and ended amorphous only when cooled again, faster."]}, "run_times": ["r²SCAN+rVV10 relaxation, perturbation theory with a field and Allen–Feldman sums in our DFT code (101 atoms): 767 s on 16 vCPUs (Intel Xeon)."]}